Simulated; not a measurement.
{"step": "SiC* → C* + Si*", "face": "IrAl(110)", "about": "Part of a survey of atoms and small clusters of C, B, Si and P, some with N or O, which a precursor or co-reactant might leave in the thermal atomic layer deposition of IrAl on itself. The slab was cut from the crystal at rev-vdW-DF2's lattice (a = 3.006 Å), and is 6.5 Å thick, with its lowest 50% of atoms held and Al and Ir outermost. In rev-vdW-DF2 it had the lowest surface energy, by only 1 to 3%, of 8 endings of 5 low-index faces that aren't polar, each in its smallest cell, at chemical potentials midway between those of the film's equilibria with its two neighbouring solids. In rev-vdW-DF2's tests of this slab with Cl, CO and an adatom, a finer k-mesh than the energies' moved an energy of adsorption by up to 0.04 eV (2.2%), a wider cell (where the site was the same) by 0.02 eV (1.0%), and more held layers by 0.08 eV (4.1%), where the percentages are of those energies' mean size.", "method": "Plane-wave PAW DFT in our DFT code. rev-vdW-DF2 made the structures and vibrations, from starts that learned potentials proposed, and r²SCAN+rVV10, optB88-vdW and RPBE are single points on those structures. optB88-vdW is close kin to rev-vdW-DF2, so their agreement shows little, and RPBE has no dispersion, so it binds large fragments too weakly. A star marks what is adsorbed. Each fragment is alone in its cell on a clean face, where a film that grows is crowded and rough. Energies are electronic, with no zero-point energy unless they say so. The slab is Al32Ir32, with its lowest 32 atoms held, in a cell of 1.02 nm² by 22.5 Å, with a dipole correction. Its k-mesh is 2×2 shifted for structures and 3×3 for energies, which are extrapolated from a Gaussian smearing of 0.2 eV. Each energy had a search for lower electronic states. rev-vdW-DF2's also tested for a magnet, and the other methods have spin only where it found one. Wavenumbers are with the slab held still, so by the reduced mass the stretch of a bond to one of its atoms is too low, by up to about half where that atom is much the lighter. Reactants and products are each at their lowest found, and apart, from runs that aren't among those timed here. Atoms count as bonded within 1.22 times the sum of their covalent radii plus 0.1 Å, and hollows of different stacking aren't told apart.", "search": "The learned potential PET-MAD began 18 scans and 40 guesses with the bonds half made, and refined the lowest, which it also tried at 24 other places. Another learned potential climbed from 32 copies of the lowest tops. DFT tried 2 of the lowest paths, and a lower one may exist. Moves between sites and conformers are taken to be faster than the step. One calculator jumped between all these structures, which is the likely cause of any warning on its trajectory's energy.", "known_errors": ["Against 15 barriers of small molecules on Ru, Rh, Ir and NiAl, derived from measurements (three are those of functionals that match molecular beams, one of them RPBE), the mean absolute error was 0.41 eV (46% of the mean size) in rev-vdW-DF2, 0.50 (55%) in r²SCAN+rVV10, 0.35 (39%) in optB88-vdW and 0.16 (18%) in RPBE. On average rev-vdW-DF2 put the 7 from the gas 0.56 eV (77%) too low, the 5 splittings on the surface 0.29 eV (31%) too low and the 3 recombinations 0.28 eV (22%) too high. In rev-vdW-DF2, 29 differences between them of over 0.2 eV (0.87 on average) were 58% off, and 86% had the right sign. So rev-vdW-DF2 missed our pass mark (0.2 eV and 25%, with differences under 50% off and 85% right in sign). RPBE met it. Trends between faces are barely tested. No measured case had a halogen, a precursor or a large ligand, or was on Mo or a silicide.", "No measured case had B, Si, P, a bare cluster or a C–C scission, and the error in an energy of formation grows with each atom.", "A random 162 steps were searched again on PET-MAD alone, about three times as hard and from another seed. In rev-vdW-DF2 its top was over 0.1 eV lower (about 14% of a typical barrier) in 24, and that much higher in 11. Only 10 of the lower ones were converged saddles that lead to the products, and those were at most 0.5 eV lower.", "As a test of the program alone, VASP made r²SCAN+rVV10 single points on the same structures for 1099 steps of smaller fragments without spin. Its barriers differed from our DFT code's by a mean 0.004 eV (0.6% of their mean size), and by at most 0.03."], "outcome": "The top is a saddle that was converged on DFT's forces, with a negative curvature along its mode. DFT relaxations from its two sides gave the structures before and after it. Those could stop at 0.05 eV/Å, so either may be a shelf and no true minimum.", "top_above_the_reactants_eV": {"rev-vdW-DF2": 0.51, "r²SCAN+rVV10": 0.49, "optB88-vdW": 0.55, "RPBE": 0.62, "range": "0.13 eV, 24% of their mean size (0.06 eV without RPBE)"}, "reaction_energy_eV": {"rev-vdW-DF2": -0.25, "r²SCAN+rVV10": -0.37, "optB88-vdW": -0.19, "RPBE": -0.13, "range": "0.24 eV, 102% of their mean size (0.18 eV without RPBE)", "signs": "agree"}, "rates": {"about": "By transition-state theory, at kT/h over the highest in free energy of the top and the two sides, with no tunnelling, diffusion or count of equivalent paths. Where two fragments meet, a constant is per site, and is to be multiplied by both coverages. The adsorbate's atoms vibrate harmonically on a rigid slab, with imaginary modes and those under 50 cm⁻¹ raised to that, which understates the entropy of what is loosely bound.", "°C": [200, 300, 400], "forward": {"rev-vdW-DF2_zero_point_change_to_the_top_eV": -0.03, "rev-vdW-DF2_prefactor_over_the_top_at_300_°C_per_s": "5.6e+12", "log10_rate_constant_per_s": {"rev-vdW-DF2": [7.6, 8.6, 9.2], "r²SCAN+rVV10": [7.9, 8.8, 9.4], "optB88-vdW": [7.2, 8.2, 8.9], "RPBE": [6.5, 7.6, 8.4], "range": [1.4, 1.2, 1.0], "range_without_RPBE": [0.7, 0.6, 0.5]}}, "backward": {"rev-vdW-DF2_zero_point_change_to_the_top_eV": -0.03, "rev-vdW-DF2_prefactor_over_the_top_at_300_°C_per_s": "5.4e+12", "log10_rate_constant_per_s": {"rev-vdW-DF2": [4.9, 6.3, 7.3], "r²SCAN+rVV10": [3.9, 5.5, 6.6], "optB88-vdW": [5.1, 6.5, 7.4], "RPBE": [5.0, 6.4, 7.4], "range": [1.2, 1.0, 0.8], "range_without_RPBE": [1.2, 1.0, 0.8]}}}, "in_rev-vdW-DF2": {"apart": {"SiC*": "C to 2 Al and 1 Ir; Si to 2 Al and 1 Ir", "C*": "C to 2 Al and 2 Ir", "Si*": "Si to 2 Al and 2 Ir"}, "along_the_path": {"before": {"eV_against_the_top_on_the_structures_mesh": -0.38, "parting_C1–Si2_Å": 1.84, "bonded": "C to 2 Al and 1 Ir; Si to 1 Al and 2 Ir"}, "top": {"eV_against_the_top_on_the_structures_mesh": 0.0, "parting_C1–Si2_Å": 2.55, "bonded": "C to 2 Al and 2 Ir; Si to 2 Al and 2 Ir"}, "after": {"eV_against_the_top_on_the_structures_mesh": -0.14, "parting_C1–Si2_Å": 3.23, "bonded": "C to 2 Al and 3 Ir; Si to 2 Al and 2 Ir"}}, "at_the_top": {"bonds_to_the_slab_Å": {"C1–Al(s)": [1.94, 1.96], "C1–Ir(s)": [2.17, 2.18], "Si2–Ir(s)": [2.38, 2.44], "Si2–Al(s)": [2.65, 3.02]}, "bader_charge_e": -0.94, "bader_charges_e": {"C1": -1.6, "Si2": 0.66}, "work_function_eV": {"clean": 5.22, "with_it": 5.09}, "d_band_centre_of_the_bonded_atoms_when_clean_eV": -1.69, "largest_move_of_a_slab_atom_Å": 0.44, "wavenumbers_cm-1": "102i 195 254 298 387 712", "structure_Å": "C1 0.00 0.00 0.55; Si2 -0.64 2.18 1.69; Al(s) -1.10 -1.57 0.15; Al(s) 1.23 1.39 -0.02; Ir(s) -1.73 1.09 -0.21; Ir(s) 1.60 -1.25 -0.22; Al(s) -2.66 3.61 -0.06; Ir(s) -0.04 3.61 -0.12"}}, "run_times": ["a search for a fragment's poses with the learned potential PET-MAD (66 atoms): 81 s on 16 vCPUs (AMD EPYC).", "a search for a step's saddles with the learned potential PET-MAD (66 atoms): 502 s on 16 vCPUs (AMD EPYC).", "rev-vdW-DF2 search for a saddle and its ends in our DFT code, with the learned potential PET-MAD choosing the steps (66 atoms): 1,042 s on 16 vCPUs (Intel Xeon).", "rev-vdW-DF2 relaxation of a slab in our DFT code (64 atoms): 18 s on 16 vCPUs (AMD EPYC).", "rev-vdW-DF2 single point on a slab in our DFT code, with a search for lower electronic states, 3 runs (64 to 66 atoms): 18 to 173 s each on 16 vCPUs (AMD EPYC).", "r²SCAN+rVV10 single point on a slab in our DFT code, with a search for lower electronic states, 2 runs (64 to 66 atoms): 67 to 251 s each on 16 vCPUs (AMD EPYC, Intel Xeon).", "optB88-vdW single point on a slab in our DFT code, with a search for lower electronic states, 2 runs (64 to 66 atoms): 24 to 47 s each on 16 vCPUs (AMD EPYC, Intel Xeon).", "RPBE single point on a slab in our DFT code, with a search for lower electronic states, 2 runs (64 to 66 atoms): 18 to 34 s each on 16 vCPUs (AMD EPYC, Intel Xeon).", "searches for saddles and their ends with a learned potential, and not DFT (66 atoms): 15 s on one shared H100.", "rev-vdW-DF2 force constants of an adsorbate by finite differences in our DFT code (66 atoms): 216 s on 16 vCPUs (Intel Xeon)."]}